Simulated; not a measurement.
{"formula": "LaV3O9", "space_group": "P2_1/m", "property": "point defect", "of": {"defect": "interstitial V"}, "method": {"name": "DD-RSH-CAM supercell at one k-point, with the atoms held where r²SCAN left them after a search in PBEsol, and corrected for its size", "program": "VASP 6.6.1, with our DFT code for the band gap and the permittivities, and pydefect 0.10.1 for the correction", "known_error": "This sort of defect wasn't checked systematically, but donors' levels deeper than 0.1 eV were 0.4 eV from measured ones on average, and anion vacancies' 0.2 eV."}, "notes": ["Charges from +5 to −1 were calculated, in a supercell of 78 atoms whose images lie 9.5 Å apart. There, at one mean-value k-point, away from Γ, VASP relaxed 36 defect structures with PBEsol, and then, with r²SCAN, the best at each charge that the defect held. A relaxation stops, often at its first step in the second functional, once it is predicted to gain under 4 meV more in the first or 8 meV in the second, and that gain is counted. One that runs out of steps may have up to 50 meV left. The size correction (after Kumagai and Oba) uses a static permittivity of 10 to 20 by axis.", "Only its likeliest places were calculated, so a lower one may have been missed.", "The remaining notes are on the crystal's structure and ground state.", "In our tests on thirteen oxides of pentavalent V, the gap in r²SCAN was from 13% narrower than the measured one to 30% wider, and more often wider."], "caution": "Some of these results are doubtful; see the notes after them.", "structure": {"cell": {"a": 4.974, "b": 9.489, "c": 7.44, "beta": 100.25}, "sites": [["La", "2e", 0.0784, 0.25, 0.0009], ["V", "2e", 0.7358, 0.25, 0.3487], ["V", "4f", 0.4441, 0.5725, 0.3011], ["O", "2e", 0.0654, 0.25, 0.3532], ["O", "2e", 0.6141, 0.25, 0.125], ["O", "2e", 0.7165, 0.25, 0.723], ["O", "4f", 0.2227, 0.0089, 0.1442], ["O", "4f", 0.2817, 0.1096, 0.7815], ["O", "4f", 0.3883, 0.5926, 0.5598]], "relaxed_in": "r²SCAN", "starting_structure": "a calculated one from the Materials Project"}, "values": {"stable_charges": null, "transition_levels": null}, "ground_state": {"method": "r²SCAN", "program": "our DFT code", "energy_above_hull_meV_per_atom": 14, "magnetic_order": "none"}, "notes_on_the_results": {"notes": ["VASP then ran DD-RSH-CAM on seven of the defect's structures and on the perfect cell, with the atoms held. Those are the states that were stable in r²SCAN or might become so, and the hybrid hasn't tested any other charge. The valence-band top is the perfect cell's highest level, moved by r²SCAN's step from its k-point to the true top, and the gap of 5.7 eV is DD-RSH-CAM's by our DFT code. DD-RSH-CAM's share of exact exchange falls from 100% at short range to 23% at long range, which is the inverse of the crystal's electronic permittivity, and is half way between at 0.3 Å. Where a band edge is made of d levels whose shell isn't full, DD-RSH-CAM's gap can be far too wide: by 1 to 3 eV in the monoxides from MnO to NiO (Liu et al., 2020, J. Phys.: Condens. Matter 32, 015502). In our tests it is 0.7 eV too wide in TiO₂, whose shell is empty, and in LiCoO₂, whose cobalt has no moment, it is 6.5 eV where HSE06 gives 4.2.", "Its levels in DD-RSH-CAM aren't settled, since not every run finished soundly.", "Counting from the valence-band top, the study from r²SCAN's energies, in HSE06's gap of 4.2 eV, has (+5/+4) at 1.47 eV; (+4/+3) at 1.85 eV; (+3/+2) at 2.15 eV; (+2/0) at 2.95 eV. That puts (+5/+4) 2.73 eV, (+4/+3) 2.35 eV, (+3/+2) 2.05 eV and (+2/0) 1.25 eV below HSE06's conduction-band bottom.", "These further numbers aren't settled. By DD-RSH-CAM's own states, at +5, +4, +3, +2, +1 and 0, (+5/+3) lies 1.32 eV above the valence-band top, (+3/+1) lies 2.40 eV above the valence-band top and (+1/0) lies 1.99 eV below the conduction-band bottom."]}, "run_times": {"this_property": ["Our DFT code, r²SCAN DFPT permittivity and Born charges with their ground state (26 atoms, 48 k-points, further k-points of its own for the field's response): 35 s on 16 vCPUs (Intel Xeon).", "Our DFT code, RPA@r²SCAN dielectric matrix at one q-point with its ground state (26 atoms, 2 k-points, 1,442 empty bands, 150 eV screening cutoff): 75 s on 16 vCPUs (AMD EPYC).", "Our DFT code, DD-RSH-CAM single point (26 atoms, 24 k-points): 2.0 min on 16 vCPUs (AMD EPYC).", "Our DFT code, DD-RSH-CAM's screened stand-in single point with band energies (26 atoms, 24 k-points, bands at 3 k-points): 3.2 min on 16 vCPUs (AMD EPYC).", "Our DFT code, r²SCAN single point (26 atoms, 24 k-points): 10 s on 4 vCPUs (AMD EPYC).", "Our DFT code, HSE06 single point with band energies (26 atoms, 24 k-points, bands at 3 k-points): 2.2 min on 16 vCPUs (AMD EPYC).", "Our DFT code, r²SCAN single point with band energies (26 atoms, 63 k-points, bands at 4 k-points): 9 s on 16 vCPUs (AMD EPYC).", "Our DFT code, r²SCAN DFPT Γ-point phonons, permittivity and Born charges with their ground state (26 atoms, 48 k-points, further k-points of its own for the field's response): 98 s on 16 vCPUs (AMD EPYC).", "pydefect, finite-size charge corrections, 47 runs: 1 to 4 s each on 4 vCPUs (AMD EPYC), summing to 1.9 min.", "Its runs, timed or not, include those on the perfect crystal, and the semilocal search for the defect's structures."]}}